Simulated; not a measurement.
{"formula": "K2GeSi6O15", "space_group": "Cc", "property": "electric field gradients and quadrupole couplings", "method": {"name": "r²SCAN", "program": "dft", "known_error": "In our tests on 74 crystals, 83 quadrupole couplings of various elements lay typically 10% from the measured ones, and within 25% four times in five, though small ones can be far off."}, "notes": ["The gradients are for atoms at rest. Vzz is the tensor's principal value of largest size. A coupling is the size of eQVzz/h, for the isotope's tabulated quadrupole moment Q (Stone, IAEA, INDC(NDS)-0833, 2021). A site's number counts its element's sites in the structure's order.", "The remaining notes are on the crystal's structure and ground state.", "The gap in r²SCAN is typically 20 to 30% too narrow, by our tests."], "caution": "Some of these results are doubtful; see the notes after them.", "values": {"sites": {"K1": {"Vzz_1e21_V_per_m2": -2.77, "asymmetry": 0.14, "Vzz_axis": "at 27° to its shortest bond (to O)", "isotope": "39K", "quadrupole_coupling_size_MHz": 4.04, "highest_NQR_line_MHz": 2.03}, "K2": {"Vzz_1e21_V_per_m2": -2.71, "asymmetry": 0.38, "Vzz_axis": "towards a neighbouring O", "isotope": "39K", "quadrupole_coupling_size_MHz": 3.95, "highest_NQR_line_MHz": 2.02}, "Ge": {"Vzz_1e21_V_per_m2": 1.19, "asymmetry": 0.8, "isotope": "73Ge", "quadrupole_coupling_size_MHz": 5.66, "highest_NQR_line_MHz": 0.892}, "Si1": {"Vzz_1e21_V_per_m2": -2.44, "asymmetry": 0.29}, "Si2": {"Vzz_1e21_V_per_m2": -2.7, "asymmetry": 0.33}, "Si3": {"Vzz_1e21_V_per_m2": -2.69, "asymmetry": 0.41}, "Si4": {"Vzz_1e21_V_per_m2": -2.34, "asymmetry": 0.05}, "Si5": {"Vzz_1e21_V_per_m2": -2.82, "asymmetry": 0.38}, "Si6": {"Vzz_1e21_V_per_m2": -2.46, "asymmetry": 0.2}, "O1": {"Vzz_1e21_V_per_m2": 9.39, "asymmetry": 0.12, "isotope": "17O", "quadrupole_coupling_size_MHz": 5.81, "highest_NQR_line_MHz": 1.74}, "O2": {"Vzz_1e21_V_per_m2": 7.01, "asymmetry": 0.62, "isotope": "17O", "quadrupole_coupling_size_MHz": 4.34, "highest_NQR_line_MHz": 1.22}, "O3": {"Vzz_1e21_V_per_m2": 7.86, "asymmetry": 0.47, "isotope": "17O", "quadrupole_coupling_size_MHz": 4.86, "highest_NQR_line_MHz": 1.4}, "O4": {"Vzz_1e21_V_per_m2": 8.65, "asymmetry": 0.65, "isotope": "17O", "quadrupole_coupling_size_MHz": 5.35, "highest_NQR_line_MHz": 1.5}, "O5": {"Vzz_1e21_V_per_m2": 8.44, "asymmetry": 0.34, "isotope": "17O", "quadrupole_coupling_size_MHz": 5.22, "highest_NQR_line_MHz": 1.53}, "O6": {"Vzz_1e21_V_per_m2": 8.62, "asymmetry": 0.58, "isotope": "17O", "quadrupole_coupling_size_MHz": 5.33, "highest_NQR_line_MHz": 1.51}, "O7": {"Vzz_1e21_V_per_m2": 9.32, "asymmetry": 0.05, "isotope": "17O", "quadrupole_coupling_size_MHz": 5.77, "highest_NQR_line_MHz": 1.73}, "O8": {"Vzz_1e21_V_per_m2": 8.12, "asymmetry": 0.44, "isotope": "17O", "quadrupole_coupling_size_MHz": 5.02, "highest_NQR_line_MHz": 1.46}, "O9": {"Vzz_1e21_V_per_m2": 9.48, "asymmetry": 0.24, "isotope": "17O", "quadrupole_coupling_size_MHz": 5.87, "highest_NQR_line_MHz": 1.74}, "O10": {"Vzz_1e21_V_per_m2": 8.83, "asymmetry": 0.19, "isotope": "17O", "quadrupole_coupling_size_MHz": 5.46, "highest_NQR_line_MHz": 1.63}, "O11": {"Vzz_1e21_V_per_m2": 8.65, "asymmetry": 0.52, "isotope": "17O", "quadrupole_coupling_size_MHz": 5.36, "highest_NQR_line_MHz": 1.53}, "O12": {"Vzz_1e21_V_per_m2": 8.76, "asymmetry": 0.29, "isotope": "17O", "quadrupole_coupling_size_MHz": 5.43, "highest_NQR_line_MHz": 1.6}, "O13": {"Vzz_1e21_V_per_m2": 7.15, "asymmetry": 0.64, "isotope": "17O", "quadrupole_coupling_size_MHz": 4.43, "highest_NQR_line_MHz": 1.24}, "O14": {"Vzz_1e21_V_per_m2": 8.49, "asymmetry": 0.5, "isotope": "17O", "quadrupole_coupling_size_MHz": 5.26, "highest_NQR_line_MHz": 1.51}, "O15": {"Vzz_1e21_V_per_m2": 8.79, "asymmetry": 0.22, "isotope": "17O", "quadrupole_coupling_size_MHz": 5.44, "highest_NQR_line_MHz": 1.62}}}, "structure": {"cell": {"a": 12.576, "b": 7.165, "c": 14.807, "beta": 106.89}, "sites": [["K", "4a", 0, 0.0579, 0], ["K", "4a", 0.0365, 0.3134, 0.3067], ["Ge", "4a", 0.2912, 0.2487, 0.8813], ["Si", "4a", 0.0575, 0.2253, 0.7313], ["Si", "4a", 0.2225, 0.4915, 0.5391], ["Si", "4a", 0.2253, 0.0372, 0.2142], ["Si", "4a", 0.2659, 0.0753, 0.5196], ["Si", "4a", 0.3296, 0.4126, 0.2494], ["Si", "4a", 0.4901, 0.0439, 0.0367], ["O", "4a", 0.0317, 0.342, 0.6341], ["O", "4a", 0.096, 0.0158, 0.7082], ["O", "4a", 0.0969, 0.4263, 0.025], ["O", "4a", 0.1494, 0.3325, 0.812], ["O", "4a", 0.2024, 0.2757, 0.5003], ["O", "4a", 0.224, 0.0463, 0.9258], ["O", "4a", 0.2347, 0.0292, 0.1066], ["O", "4a", 0.2353, 0.2547, 0.2484], ["O", "4a", 0.2929, 0.3915, 0.9866], ["O", "4a", 0.2909, 0.4755, 0.6501], ["O", "4a", 0.31, 0.1039, 0.7808], ["O", "4a", 0.3582, 0.4499, 0.8373], ["O", "4a", 0.4004, 0.1137, 0.5488], ["O", "4a", 0.439, 0.176, 0.9485], ["O", "4a", 0.4428, 0.2939, 0.2584]], "relaxed_in": "r²SCAN", "starting_structure": "a measured one from the Crystallography Open Database"}, "ground_state": {"method": "r²SCAN", "program": "dft", "energy_above_hull_meV_per_atom": 0, "magnetic_order": "none"}, "notes_on_the_results": {"notes": ["Where the asymmetry is near 1, Vzz's sign and axis say little."]}, "run_times": {"this_property": ["r²SCAN single point with electric field gradients (48 atoms, 64 k-points): 31 s on 16 vCPUs (AMD EPYC)."]}}